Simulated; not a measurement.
{"formula": "CuMg5Cl12", "space_group": "C2/m", "property": "relaxed structure and formation energy", "method": {"name": "r²SCAN+U+rVV10 (U = 3 eV on Cu)", "program": "dft", "known_error": "On oxides, oxysalts and halides of mono- and divalent Cu in our tests, each left out of the fit of its elements' energies, it missed measured formation enthalpies by 0.02 eV per atom on average. Its competing phases and elements may have used any of our builds. Put on one zero, their energies agreed within 0.13 meV per atom in nine of ten, but about one magnetic run in fifty ended in another state."}, "notes": ["DFT took every step of the relaxation. No distortion of lower symmetry was looked for, except any that an order of spins or orbitals brings, so the crystal may be unstable against one.", "The hull is built from a list of measured and predicted phases of these elements, in the same method. Most of those were relaxed by a learned potential and then loosely by DFT, which in a few left the potential's cell as it was.", "The energies of the metals with a U, and of O₂, F₂ and Cl₂, each have a shift that is fitted to measured formation enthalpies.", "A label such as Mg1 counts that element's sites, in the structure's order.", "The formation energy is relative to Cu's fitted energy, hcp Mg and Cl₂'s fitted energy.", "Our list of phases has no other structure of this formula, so none was compared.", "In our tests on five chlorides and bromides, the gap in r²SCAN with a U was up to 1.5 eV too narrow.", "r²SCAN+U+rVV10 can choose the wrong magnetic order, or give one to a crystal that really has none."], "caution": "Some of these results are doubtful; see the notes after them.", "structure": {"cell": {"a": 6.311, "b": 10.681, "c": 11.9, "beta": 101.58}, "sites": [["Cu", "2a", 0, 0, 0], ["Mg", "2d", 0, 0.5, 0.5], ["Mg", "4g", 0, 0.338, 0], ["Mg", "4h", 0, 0.1666, 0.5], ["Cl", "4i", 0.1234, 0, 0.3824], ["Cl", "4i", 0.3038, 0, 0.8759], ["Cl", "8j", 0.196, 0.1589, 0.1125], ["Cl", "8j", 0.1223, 0.3329, 0.3818]], "relaxed_in": "r²SCAN+U+rVV10 (U = 3 eV on Cu)", "before_relaxation": {"source": "a calculated one from the Alexandria database", "space_group": "C2/m", "cell": {"a": 6.318, "b": 10.934, "c": 13.107, "beta": 90.14}, "sites": [["Cu", "2a", 0, 0, 0], ["Mg", "2d", 0, 0.5, 0.5], ["Mg", "4g", 0, 0.3337, 0], ["Mg", "4h", 0, 0.1666, 0.5], ["Cl", "4i", 0.1662, 0, 0.3946], ["Cl", "4i", 0.3276, 0, 0.8958], ["Cl", "8j", 0.1632, 0.1631, 0.1036], ["Cl", "8j", 0.1661, 0.3333, 0.3946]]}}, "values": {"formation_energy_eV_per_atom": -1.908, "energy_above_hull_meV_per_atom": 13, "band_gap_eV": 1.34, "density_g_per_cm3": 2.58, "volume_Å3_per_atom": 21.83, "magnetic_order": "ferromagnetic", "kind_of_order_is_decided_in_this_method": false, "net_moment_μB_per_formula_unit": 1.0, "dimensions_of_bonding": 2, "is_polar": false, "nearest_neighbours_Å": {"Cu–Cl": 2.35, "Mg–Cl": 2.44}, "neighbours": {"Cu": "6 Cl (4 at 2.35 and 2 at 2.64 Å) [CuCl₆ octahedron, uneven bonds]", "Mg1, Mg2 and Mg3": "6 Cl at 2.44 to 2.55 Å [MgCl₆ octahedron, angles 81 to 95°]", "Cl1 and Cl4": "3 Mg at 2.48 to 2.51 Å", "Cl2": "2 Mg at 2.44 Å and 1 Cu at 2.64 Å", "Cl3": "1 Cu at 2.35 Å and 2 Mg at 2.51 and 2.55 Å"}, "shortest_distances_of_other_pairs_Å": {"Mg–Mg": 3.46, "Cu–Mg": 3.6}, "lowest_mixture_of_other_formulas": [{"formula": "MgCl2", "space_group": "R-3m", "share_of_atoms": 0.833, "formation_energy_eV_per_atom": -2.155, "structure_is_from": "the Materials Project"}, {"formula": "CuCl2", "space_group": "C2/m", "share_of_atoms": 0.167, "formation_energy_eV_per_atom": -0.754, "structure_is_from": "the Materials Project"}], "energy_above_that_mixture_meV_per_atom": 13}, "notes_on_the_results": {"notes": ["The lowest orders that were compared lie within 1 meV per magnetic atom of each other, so in this method the crystal would order only below about 10 K, if at all, unless other pairs of spins couple more strongly.", "Through its 6 Cl, Cu shares edges with 6 Mg. Through their 6 Cl, Mg1 and Mg3 each share edges with 6 Mg. Through its 6 Cl, Mg2 shares edges with 3 Cu and 3 Mg.", "The strongest bonds, judged by their lengths, form layers, and the shortest contact between those is Cl–Cl at 3.66 Å.", "The magnetic order is undecided, since the lowest states are too close to rank with confidence.", "Occupations of the d shells' natural orbitals, out of 1 for each spin, with U = 3 eV on Cu: Cu, majority 1.00 × 4, 0.99 and minority 1.00 × 4, 0.42.", "The electrons with a U may settle in several states, and this is the lowest that a search found in this cell.", "Whether the band gap is direct is left open, since the calculated cell is nearly 3 copies of a smaller one, whose bands it folds together."]}, "run_times": {"relaxation_and_ground_state": ["The learned potential PET-MAD, first guess at the structure, which DFT may not use (18 atoms): 17 s on 4 vCPUs (Intel Xeon).", "r²SCAN+U+rVV10 single point, 27 runs (spin-polarised): from 5 s (18 atoms, 24 k-points) to 42 s (36 atoms, 24 k-points, light settings) on 16 vCPUs, summing to 8.2 min.", "r²SCAN+U+rVV10 single point, 7 runs (18 atoms, light settings): from 13 s (16 k-points) to 39 s (16 k-points, spin-polarised) on 4 vCPUs (Intel Xeon), summing to 2.6 min.", "r²SCAN+U+rVV10 search for the lowest filling of the orbitals, 5 runs (18 atoms, spin-polarised, light settings): from 31 s to 7.7 min (both of those: 9 k-points) on 4 vCPUs (Intel Xeon), summing to 12 min.", "r²SCAN+U+rVV10 relaxation, 11 runs (spin-polarised): from 6 s (18 atoms, 24 k-points, 2 steps) to 1.7 min (36 atoms, 54 k-points, 2 steps) on 16 vCPUs, summing to 7.8 min.", "r²SCAN+U+rVV10 single point with band energies, 3 runs (18 atoms, 108 k-points, spin-polarised): from 26 s (bands at 15 k-points) to 44 s (bands at 75 k-points) on 16 vCPUs (Intel Xeon), summing to 1.7 min.", "Together these used 5.7 vCPU-hours."]}}